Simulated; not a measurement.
{"formula": "CsCaScBr6", "space_group": "P312", "property": "spin–orbit splittings at the band edges", "method": {"name": "r²SCAN with spin–orbit coupling", "program": "dft", "known_error": "In our tests on 11 semiconductors with no atom heavier than tellurium, r²SCAN's split-off energies were typically 5% under the measured ones (in Carrier and Wei, arXiv:cond-mat/0403409), while its gaps are usually too narrow, and its spin splittings have had only one test against measurement (Sakano et al., arXiv:1205.3005)."}, "notes": ["The bands, and so the gap, were made self-consistent with spin–orbit coupling, with no atom moved.", "Coordinates of k are in the reciprocal axes of the conventional cell.", "The remaining notes are on the crystal's structure and ground state.", "The gap of a halide in r²SCAN+rVV10 is typically 25 to 35% too narrow, by our tests."], "structure": {"cell": {"a": 7.169, "c": 7.909}, "sites": [["Cs", "1a", 0, 0, 0], ["Ca", "1d", "1/3", "2/3", 0.5], ["Sc", "1f", "2/3", "1/3", 0.5], ["Br", "6l", 0.3797, 0.0227, 0.6981]], "relaxed_in": "r²SCAN+rVV10", "starting_structure": "a calculated one from the Alexandria database"}, "values": {"r²SCAN_gap_without_the_coupling_eV": 3.92, "r²SCAN_gap_with_the_coupling_eV": 3.78, "valence_top_at": "Γ", "conduction_bottom_at": "near k = (0.33, 0.33, 0.46)", "valence_spin_splitting_meV": 0, "valence_spin_splitting_coefficient_α_eV_Å": "under 0.05", "conduction_spin_splitting_meV": 17}, "ground_state": {"method": "r²SCAN+rVV10", "program": "dft", "energy_above_hull_meV_per_atom": 45, "magnetic_order": "none"}, "notes_on_the_results": {"notes": ["Without the coupling, the valence edge at M has three levels within 224 meV. With it, the second pair of levels there lies 100 meV lower than the first, and the third 270 meV lower. The closest fit to one threefold level has a split-off energy of 133 meV. That doesn't count as a value, since without the coupling another level lies only 154 meV beyond them, and may be among those pairs.", "Without the coupling, the conduction edge at M has three levels within 136 meV. With it, the second pair of levels there lies 47 meV higher than the first, and the third 142 meV higher. The closest fit to one threefold level has a split-off energy of 35 meV. That doesn't count as a value, since unrelated levels can fit so small an energy by chance.", "Spins at the valence edge: the band's two branches lie within 1 meV of each other. Near Γ they have no splitting that is linear in k, or one with a coefficient under 0.05 eV Å. The fit gives about 0.018, which is too small to be resolved here.", "Spins at the conduction edge: the band's two branches lie 17 meV apart, with their spins along [0 0 1]. The edge is a valley away from the k-points at which time reversal makes them meet, so it has no linear coefficient."]}, "run_times": {"this_property": ["r²SCAN single point, 2 runs (9 atoms): 8 s (48 k-points) and 24 s (150 k-points) on 4 vCPUs.", "r²SCAN single point with band energies, 2 runs (9 atoms, 48 k-points): 6 s (bands at 10 k-points) and 22 s (bands at 34 k-points) on 4 vCPUs.", "r²SCAN+SOC single point with band energies (9 atoms, 48 k-points, with a search for the band edges over many further k-points): 19 s on 16 vCPUs (AMD EPYC).", "Together these used 9.1 vCPU-minutes."]}}